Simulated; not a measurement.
{"material": "amorphous Si₇₉Mg₂₁ oxynitride with 58% N", "family": "silicate glasses and oxynitrides", "design": {"base": "Si", "second": "Mg", "second_percent": 21, "third": null, "third_percent": 0, "fourth": null, "fourth_percent": 0, "nitrogen": 58}, "nominal_atomic_percent": {"Mg": 8.8, "N": 33.71, "O": 24.41, "Si": 33.09}, "method": "The learned potential PET-MAD-S 1.6 cooled 6 melts of about 100 atoms (starting temperature 3600 to 4300 K) at 80 to 95 K/ps, with its pressure corrected to DFT's, to 45% of their starting temperature, and then to 300 K in a few ps. r²SCAN+rVV10 then relaxed each glass's atoms and volume at 0 K. Springs kept the hot anions from pairing. So fast a quench leaves more disorder than a real glass has, and the composition may really crystallise or unmix. VASP then calculated the cells in r²SCAN+rVV10 at one k-point, without spin. A cell counts as relaxed if no force is over 0.15 eV/Å. A learned potential proposes how the ions follow a strain or a field, and directions in which it slides are pinned. That can leave one cell's modulus a fifth too high. The moduli are Voigt's averages, an upper bound. Neighbours are counted within 1.32 times the cation's usual distance to its three nearest anions, and their means are over the cations. The mean bond length averages each kind of bond's median. The formation energy is from the elements' crystals and molecules, whose runs had their own cutoff and k-meshes, with no correction. The electrons' responses are plain r²SCAN's. The spectrum is of independent electrons on a finer mesh, with the empty bands raised by HSE06's shift. Tauc's line is fitted where α is 30,000 to 200,000 per cm, and no gap is given where it ends well below the cells' lowest transitions. The index is at 633 nm, from ε∞ in a finite field, with that spectrum's dispersion.", "check_against_measurements": {"summary": "Against measurements on dense films and bulk glasses of oxides and oxynitrides, this method's mean error, and its root-mean-square error in a change, were: density 1% low and 5% (45 cases); Young's modulus 18% low and 21% (29 cases); index 1% high and 3% (34 cases); dielectric constant κ 3% low and 37% (76 cases); Tauc gap 13% low and 23% (31 cases, and 1 with no value). Over amorphous materials of all sorts, they were 1% high and 2% for 50 bond lengths, and 1% high and 13% for 53 coordination numbers. No formation energy or thermal conductivity was compared.", "properties": {"density": {"bar": "met", "least_change_taken_as_resolved": "12%"}, "Young's modulus": {"bar": "missed, with an error in a change of 21% (23% among films), against a bar of 11% and 64% for predicting no change", "least_change_taken_as_resolved": "26%"}, "refractive index": {"bar": "missed, with an error in a change of 4.1% among films, against a bar of 3.5% and 19% for predicting no change", "least_change_taken_as_resolved": "7%"}, "dielectric constant κ": {"bar": "missed, with an error in a change of 37% (45% among films), against a bar of 15% and 90% for predicting no change", "least_change_taken_as_resolved": "57%"}, "Tauc gap": {"bar": "missed, with an error in a change of 23%, against a bar of 9% and 39% for predicting no change", "least_change_taken_as_resolved": "26%"}, "mean bond length": {"bar": "missed, with an error in a change of 2.7% among films, against a bar of 2% and 22% for predicting no change", "least_change_taken_as_resolved": "4%"}, "mean coordination number": {"bar": "missed, with an error in a change of 13% (15% among films), against a bar of 10% and 69% for predicting no change", "least_change_taken_as_resolved": "17%"}}}, "density_g_per_cm3": {"mean": 2.876, "standard_error": 0.03, "cells": 6}, "youngs_modulus_gpa": {"mean": 176.774, "standard_error": 5.079, "cells": 6}, "refractive_index": {"mean": 1.839, "standard_error": 0.008, "cells": 4}, "static_dielectric_constant": {"mean": 7.844, "standard_error": 0.196, "cells": 4}, "tauc_gap_ev": {"mean": 5.141, "standard_error": 0.102, "cells": 4}, "mean_coordination": {"mean": 4.155, "standard_error": 0.028, "cells": 6}, "mean_bond_length_angstrom": {"mean": 1.802, "standard_error": 0.006, "cells": 6}, "formation_energy_ev_per_atom": {"mean": -1.827, "standard_error": 0.013, "cells": 6}, "reuss_lower_bound_on_youngs_modulus_gpa": 169.086, "neighbours": {"Mg": {"N": {"number": 2.604, "median_distance_angstrom": 2.172}, "O": {"number": 2.132, "median_distance_angstrom": 2.046}}, "N": {"Mg": {"number": 0.683, "median_distance_angstrom": 2.172}, "Si": {"number": 2.614, "median_distance_angstrom": 1.729}}, "O": {"Mg": {"number": 0.774, "median_distance_angstrom": 2.046}, "Si": {"number": 1.808, "median_distance_angstrom": 1.651}}, "Si": {"N": {"number": 2.667, "median_distance_angstrom": 1.729}, "O": {"number": 1.333, "median_distance_angstrom": 1.651}}}, "spectrum": {"note": "Near and below the gap it includes the defect states that so fast a quench leaves.", "photon_energy_ev": [4.1, 4.6, 5.1, 5.6, 6.1, 6.6, 7.1, 7.6, 8.1], "epsilon_2": [0.004, 0.014, 0.058, 0.148, 0.34, 0.719, 1.214, 1.759, 2.324]}, "notes_on_the_results": {"remarks": ["HSE06's highest filled and lowest empty levels at Γ, which may be a defect's, lie 4.45, 4.92, 4.11, 4.47 eV apart in the cells. It puts the six levels on each side of the gap 0.93 eV further apart, on average, than r²SCAN does.", "Tauc's line is fitted to the cells' mean r²SCAN spectrum of independent electrons, raised by that much, where α is 30,000 to 200,000 cm⁻¹. α first reaches 10,000 cm⁻¹ at 5.25 eV and 100,000 cm⁻¹ at 6.55 eV.", "The cells' own indices are 1.831, 1.835, 1.826, 1.862, and those cells' mean density is 2.893 g/cm³."]}, "run_times": ["melt and quench on the learned potential PET-MAD-S 1.6 (with VASP's single points, to correct its pressure), 6 runs (96 to 103 atoms): 4,830 to 5,321 s each on 4 vCPUs (AMD EPYC).", "r²SCAN+rVV10 relaxation in VASP, 6 runs (96 to 103 atoms): 200 to 390 s each on 16 vCPUs (AMD EPYC, Intel Xeon).", "r²SCAN response to a field in VASP, 4 runs (96 to 100 atoms): 603 to 858 s each on 16 vCPUs (AMD EPYC, Intel Xeon).", "r²SCAN+rVV10 force constants in VASP, 4 runs (96 to 100 atoms): 363 to 887 s each on 16 vCPUs (AMD EPYC, Intel Xeon).", "r²SCAN+rVV10 elastic constants in VASP, 6 runs (96 to 103 atoms): 497 to 1,014 s each on 16 vCPUs (AMD EPYC, Intel Xeon).", "HSE06 levels in VASP, 4 runs (96 to 100 atoms): 92 to 179 s each on 16 vCPUs (AMD EPYC, Intel Xeon).", "r²SCAN optical spectrum in VASP, 4 runs (96 to 100 atoms): 284 to 504 s each on 16 vCPUs (AMD EPYC, Intel Xeon)."]}